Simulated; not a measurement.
{"material": "ZnS with Cd on 16.7% of the cation sites, stress-free", "series": ["Wurtzites with 8 Cd on cation sites, in a cell of 48 formula units, stress-free: the host changes", "ZnS with 8 X on cation sites, in a cell of 48 formula units, stress-free: the element X changes", "ZnS with n Cd on cation sites, in a cell of 48 formula units, stress-free: the number n changes"], "method": "Plane-wave PAW DFT in our DFT code, with static nuclei, in a neutral periodic cell of 48 formula units, Zn40Cd8S48. Structures were searched with the learned potential PET-MAD, which also proposed the steps, and relaxed on r²SCAN+rVV10's forces at the k-point (¼, ¼, ¼). Values in r²SCAN, PBEsol and LDA are each relaxed again in that functional, on its own lattice, and HSE06's are single points on the r²SCAN+rVV10 structures. Energies, gaps and charges are taken on four k-points that include Γ, after a search for lower electronic states, which also tries spin in the main method, and in the others if the gap is narrow. A gap is between the last filled and the first empty level there, a defect's included. The smooth cutoff is centred at 570 eV, or 510 eV in HSE06. The cell's size and c/a are free, and it keeps its hexagonal or cubic shape. The cations are in one fixed quasi-random arrangement. Coordinations are Hoppe's effective ones, with their weighted bond lengths. The layered structure is the wurtzite's own cell, relaxed with each column's mean buckling held at zero, so it needn't be a minimum. Rock salt and zinc blende have a quasi-random arrangement of their own. Two cells' levels are lined up by the mean electrostatic potential at their S atoms. There is no vibrational, surface or interface energy.", "known_errors": ["The checks against measurements give mean differences, for r²SCAN+rVV10 unless another method is named. Our marks were set beforehand. A value's is in brackets, and changes between compositions or stresses have to be within 50% of their size, with 80% going the right way.", "The lattice constant a, against AlScN and GaScN films: 0.8% off on 13 values (mark 1%); the changes are 31% off; 9 of 9 go the right way. This met our marks.", "The ratio c/a, against AlScN, AlBN, GaScN and ZnMgO films: 0.9% off on 20 values (mark 1.5%); the changes are 33% off; 12 of 12 go the right way. This met our marks.", "The HSE06 gap, against AlScN, AlBN, AlYN and ZnMgO films: 12% off on 13 values (mark 10%); the changes are 39% off; 7 of 8 go the right way. This missed our marks.", "The dopant's share past which rock salt is lower than wurtzite, against where it first appears in films: 33% off on 4 values (mark 25%). This missed our marks. It's 49% against 35 to 40% in AlScN, 37% against 58% in ZnMgO, and 19% against 30% in AlCrN.", "Other dopants weren't checked, nor the effects of vacancies or strain.", "VASP's r²SCAN+rVV10 differs by 1% on 7 energies (of 339 meV per formula unit on average).", "In undoped crystals, on 33 energies (of 350 meV per formula unit on average), the differences from the RPA are 3% for r²SCAN+rVV10, 5% for r²SCAN, 9% for PBEsol, 6% for LDA and 4% for HSE06.", "A doped cell's stress-free phases are searched twice, the second time harder. So a lower form may remain.", "Another quasi-random arrangement of the dopants changed 36 energies between phases by 5% on average, and 27 meV per formula unit at most."], "energy_over_the_wurtzite_phase_meV_per_formula_unit": {"layered hexagonal (held flat)": {"r²SCAN+rVV10": 318.7, "r²SCAN": 318.8, "PBEsol": 314.0, "LDA": 332.4, "HSE06": 312.4, "methods_agree_on_the_sign": "yes"}, "zinc blende": {"r²SCAN+rVV10": -4.3, "r²SCAN": -3.9, "PBEsol": -4.5, "LDA": -5.8, "HSE06": -2.1, "methods_agree_on_the_sign": "yes"}}, "lowest_of_these": {"r²SCAN+rVV10": "zinc blende", "r²SCAN": "zinc blende", "PBEsol": "zinc blende", "LDA": "zinc blende", "HSE06": "zinc blende"}, "changes": {"from": "ZnS, stress-free", "the layered hexagonal (held flat) phase's energy over the wurtzite phase's, in meV per formula unit": {"r²SCAN+rVV10": -31.0, "r²SCAN": -30.1, "PBEsol": -27.2, "LDA": -29.2, "HSE06": -22.7, "methods_agree_on_the_sign": "yes"}, "the zinc blende phase's energy over the wurtzite phase's, in meV per formula unit": {"r²SCAN+rVV10": 1.5, "r²SCAN": 1.4, "PBEsol": 1.1, "LDA": 1.1, "HSE06": 1.1, "methods_agree_on_the_sign": "too close to tell"}, "the wurtzite phase's gap, in eV": {"r²SCAN+rVV10": -0.3, "r²SCAN": -0.29, "PBEsol": -0.27, "LDA": -0.29, "HSE06": -0.32, "methods_agree_on_the_sign": "yes"}, "the wurtzite phase's last filled and first empty levels, in eV": {"HSE06": [-0.02, -0.34]}}, "phases": {"wurtzite": {"search": "PET-MAD relaxed 51 starts, of which 51 kept this phase, and r²SCAN+rVV10 refined 2.", "r²SCAN+rVV10": {"a_A": 3.848, "c_A": 6.307, "c_over_a": 1.639, "mean_u": 0.3745, "least_and_most_buckling_of_a_column_A": [0.64, 0.84], "volume_per_cation_site_A3": 40.44, "by_element": {"Zn": {"coordination": 4.0, "bond_A": 2.333, "bader_charge_e": 0.97}, "Cd": {"coordination": 4.0, "bond_A": 2.504, "bader_charge_e": 0.93}, "S": {"coordination": 3.9, "bond_A": 2.353, "bader_charge_e": -0.97}}}, "r²SCAN": {"a_A": 3.865, "c_A": 6.332}, "PBEsol": {"a_A": 3.837, "c_A": 6.289}, "LDA": {"a_A": 3.793, "c_A": 6.223}, "gap_eV": {"r²SCAN+rVV10": 2.48, "r²SCAN": 2.49, "PBEsol": 1.89, "LDA": 1.9, "HSE06": 3.18}}, "layered hexagonal (held flat)": {"r²SCAN+rVV10": {"a_A": 4.007, "c_A": 5.821, "c_over_a": 1.453, "mean_u": 0.5, "least_and_most_buckling_of_a_column_A": [0.0, 0.0], "volume_per_cation_site_A3": 40.47, "by_element": {"Zn": {"coordination": 3.3, "bond_A": 2.309, "bader_charge_e": 1.0}, "Cd": {"coordination": 4.2, "bond_A": 2.55, "bader_charge_e": 0.98}, "S": {"coordination": 3.4, "bond_A": 2.338, "bader_charge_e": -1.0}}}, "r²SCAN": {"a_A": 4.005, "c_A": 5.961}, "PBEsol": {"a_A": 4.009, "c_A": 5.719}, "LDA": {"a_A": 3.969, "c_A": 5.634}, "gap_eV": {"r²SCAN+rVV10": 1.86, "r²SCAN": 2.0, "PBEsol": 1.27, "LDA": 1.17, "HSE06": 2.56}, "last_filled_and_first_empty_levels'_shifts_from_the_wurtzite_phase_eV": {"HSE06": [0.03, -0.59]}}, "rock salt": {"search": "PET-MAD relaxed 27 starts, of which 0 kept this phase, and r²SCAN+rVV10 refined 2.", "not_found": "In r²SCAN+rVV10 it distorted past our own limit of 0.40 Å rms. It ended 0.48 Å rms from that lattice's sites. That end lies at +446.7 meV per formula unit from the wurtzite phase."}, "zinc blende": {"search": "PET-MAD relaxed 51 starts, of which 51 kept this phase, and r²SCAN+rVV10 refined 2.", "r²SCAN+rVV10": {"a_A": 5.447, "volume_per_cation_site_A3": 40.39, "by_element": {"Zn": {"coordination": 4.0, "bond_A": 2.332, "bader_charge_e": 0.97}, "Cd": {"coordination": 4.0, "bond_A": 2.504, "bader_charge_e": 0.92}, "S": {"coordination": 3.9, "bond_A": 2.352, "bader_charge_e": -0.96}}}, "r²SCAN": {"a_A": 5.469}, "PBEsol": {"a_A": 5.432}, "LDA": {"a_A": 5.371}, "gap_eV": {"r²SCAN+rVV10": 2.41, "r²SCAN": 2.42, "PBEsol": 1.83, "LDA": 1.84, "HSE06": 3.12}, "last_filled_and_first_empty_levels'_shifts_from_the_wurtzite_phase_eV": {"HSE06": [-0.02, -0.08]}}}, "r²SCAN+rVV10_structure_of_the_wurtzite_phase": {"cell_A": [[11.544, 0.0, 0.0], [0.0, 13.33, 0.0], [0.0, 0.0, 12.614]], "fractional_positions": {"Zn": "0.0010 0.0007 0.9994; 0.1646 0.2480 0.9991; 0.9996 0.1644 0.2500; 0.1623 0.4115 0.2474; 0.9965 0.0007 0.4993; 0.1617 0.2496 0.5004; 0.9986 0.1670 0.7495; 0.1609 0.4114 0.7529; 0.0022 0.5007 0.9969; 0.1630 0.7520 0.0000; 0.0015 0.6697 0.2506; 0.1636 0.9207 0.2465; 0.9981 0.5009 0.5040; 0.1593 0.7535 0.4996; 0.9985 0.6665 0.7498; 0.1608 0.9201 0.7530; 0.3305 0.0009 0.0006; 0.4990 0.2500 0.0025; 0.3304 0.1687 0.2467; 0.5018 0.4076 0.2482; 0.5034 0.2474 0.4962; 0.3303 0.1647 0.7526; 0.3295 0.4958 0.0051; 0.5001 0.7500 0.9967; 0.4991 0.9228 0.2508; 0.5053 0.7537 0.5045; 0.5019 0.9203 0.7498; 0.8348 0.2511 0.9964; 0.6687 0.1645 0.2529; 0.6716 0.9998 0.5006; 0.8345 0.2486 0.5030; 0.6691 0.1652 0.7465; 0.8367 0.4172 0.7512; 0.6672 0.5003 0.9966; 0.8377 0.7485 0.9968; 0.8375 0.9176 0.2524; 0.6708 0.4997 0.5049; 0.8360 0.7496 0.5024; 0.6721 0.6702 0.7519; 0.8371 0.9165 0.7467", "Cd": "0.3316 0.0023 0.4990; 0.5027 0.4095 0.7511; 0.3320 0.6665 0.2487; 0.3320 0.4967 0.4931; 0.3304 0.6710 0.7531; 0.6683 0.0009 0.9991; 0.8373 0.4151 0.2500; 0.6685 0.6697 0.2516", "S": "0.9988 0.0018 0.1848; 0.1628 0.2474 0.1845; 0.9978 0.1654 0.4362; 0.1511 0.4112 0.4315; 0.9990 0.0033 0.6849; 0.1653 0.2474 0.6867; 0.9993 0.1659 0.9351; 0.1654 0.4135 0.9381; 0.0108 0.5076 0.1813; 0.1572 0.7581 0.1836; 0.9986 0.6645 0.4364; 0.1542 0.9149 0.4308; 0.0012 0.5005 0.6892; 0.1534 0.7586 0.6842; 0.0020 0.6652 0.9343; 0.1656 0.9176 0.9381; 0.3316 0.0025 0.1877; 0.5019 0.2429 0.1875; 0.3312 0.1797 0.4312; 0.5146 0.4116 0.4338; 0.3305 0.9983 0.6975; 0.4987 0.2343 0.6804; 0.3329 0.1674 0.9387; 0.4979 0.4166 0.9489; 0.3329 0.4861 0.1905; 0.5002 0.7640 0.1793; 0.3334 0.6803 0.4478; 0.5110 0.9149 0.4350; 0.3218 0.4934 0.6910; 0.5111 0.7562 0.6884; 0.3305 0.6640 0.9527; 0.4894 0.9135 0.9334; 0.6696 0.9994 0.1975; 0.8337 0.2387 0.1814; 0.6705 0.1652 0.4383; 0.8343 0.4153 0.4485; 0.6702 0.9994 0.6874; 0.8339 0.2513 0.6884; 0.6659 0.1782 0.9308; 0.8352 0.4181 0.9376; 0.6573 0.4953 0.1799; 0.8444 0.7563 0.1817; 0.6685 0.6657 0.4493; 0.8344 0.9143 0.4382; 0.6766 0.5055 0.6891; 0.8360 0.7511 0.6873; 0.6681 0.6676 0.9377; 0.8445 0.9116 0.9311"}}, "run_times": ["one phase's search with PET-MAD, and its r²SCAN+rVV10 relaxations in our DFT code, 6 runs (96 atoms): 141 to 671 s each on 8 vCPUs (AMD EPYC, AMD EPYC 9755).", "one route's r²SCAN+rVV10 relaxations and elastic bands in our DFT code, with starts and steps from PET-MAD (96 atoms): 1,533 s on 8 vCPUs (AMD EPYC 9755).", "r²SCAN+rVV10 single points in our DFT code, with a search for lower electronic states and Bader charges (96 atoms): 1,150 s on 8 vCPUs (AMD EPYC 9755).", "the phases, bands and saddle relaxed again in r²SCAN, in our DFT code, with steps from PET-MAD (96 atoms): 1,478 s on 8 vCPUs (AMD EPYC 9755).", "r²SCAN single points in our DFT code, with a search for lower electronic states (96 atoms): 242 s on 8 vCPUs (AMD EPYC 9755).", "the phases, bands and saddle relaxed again in PBEsol, in our DFT code, with steps from PET-MAD (96 atoms): 842 s on 8 vCPUs (AMD EPYC 9755).", "PBEsol single points in our DFT code, with a search for lower electronic states (96 atoms): 156 s on 8 vCPUs (AMD EPYC 9755).", "the phases, bands and saddle relaxed again in LDA, in our DFT code, with steps from PET-MAD (96 atoms): 900 s on 8 vCPUs (AMD EPYC 9755).", "LDA single points in our DFT code, with a search for lower electronic states (96 atoms): 116 s on 8 vCPUs (AMD EPYC 9755).", "HSE06 single points in our DFT code, with a search for lower electronic states (96 atoms): 50 s on one H100."]}